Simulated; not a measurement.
{"formula": "Pb2Bi2Se5", "space_group": "P-3m1", "property": "band gap under pressure", "method": {"name": "r²SCAN+rVV10, from cells of slightly less and more volume with the shape and atoms relaxed, at 0 K", "program": "dft", "known_error": "In our tests of r²SCAN on nine mostly stiff crystals without moments, the gap's dE/d ln V was on average 1.0 eV from the measured one and its dE/dP 7 meV per GPa, though a soft crystal's error per GPa can be many times that."}, "notes": ["Its molecules, chains or layers are only weakly bound to one another, so the modulus, and any slope per GPa, is rough.", "The remaining notes are on the crystal's structure and ground state.", "The ground state's two gaps alone don't show whether spin–orbit coupling has inverted the bands.", "Without spin–orbit coupling, the gap in r²SCAN+rVV10 of a compound of Pb, Bi or Po can be far wider than the real one, as it is in PbTe and Bi₂Te₃.", "With spin–orbit coupling a gap in r²SCAN+rVV10 is usually too narrow, unless the bands are inverted, so it needn't be nearer the real one than the gap without."], "caution": "Some of these results are doubtful; see the notes after them.", "structure": {"cell": {"a": 4.223, "c": 16.877}, "sites": [["Pb", "2d", "1/3", "2/3", 0.1089], ["Bi", "2c", 0, 0, 0.3298], ["Se", "1a", 0, 0, 0], ["Se", "2d", "1/3", "2/3", 0.4186], ["Se", "2d", "1/3", "2/3", 0.7833]], "relaxed_in": "r²SCAN+rVV10", "starting_structure": "a calculated one from the Materials Project"}, "values": {"gap_slope_with_pressure_meV_per_GPa": -126, "gap_slope_with_log_volume_eV": 4.77, "least_direct_gap_slope_with_log_volume_eV": 4.77, "hydrostatic_bulk_modulus_GPa": 37.8}, "ground_state": {"method": "r²SCAN+rVV10", "program": "dft", "energy_above_hull_meV_per_atom": 3, "band_gap_eV": 0.73, "band_gap_with_spin_orbit_eV": 0.15, "magnetic_order": "none"}, "notes_on_the_results": {"notes": ["With 2% less and more volume (steps of 0.02 in ln V), and the shape and atoms relaxed, the pressure changes by +0.85 and −0.66 GPa, which is a bulk modulus of 37.8 GPa. Each 1% of volume changes a by 0.21% and c by 0.59%.", "The r²SCAN+rVV10 gap changes by −93 meV when squeezed and by +98 meV when stretched, so dE/d ln V is 4.77 eV and dE/dP is −126.1 meV per GPa.", "The gap stays direct, so the least direct gap has nearly the same slope.", "Spin–orbit coupling more than halves the gap in r²SCAN+rVV10, so these values, which leave it out, may be far off."]}, "run_times": {"this_property": ["r²SCAN+rVV10 relaxation in a fixed cell, 7 runs (9 atoms, 225 k-points, 4 steps): 12 to 16 s each on 16 vCPUs (AMD EPYC), summing to 93 s.", "r²SCAN+rVV10 single point with band energies, 3 runs (9 atoms, 144 k-points, bands at 26 k-points): 16 s each on 4 vCPUs (AMD EPYC), summing to 48 s.", "Together these used 28 vCPU-minutes."]}}